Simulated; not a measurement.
{"formula": "LiPbInCl6", "space_group": "P-31c", "property": "effective masses", "method": {"name": "r²SCAN+rVV10 without spin–orbit coupling or phonons, as the bare bands' conductivity masses, averaged over each edge's carriers at 300 K", "program": "The DFT code and BoltzTraP2 26.3.1", "known_error": "Without spin–orbit coupling, masses in compounds of Tl, Pb, Bi, Po or At can be far off, and in our tests on two lead chalcogenides were about four times the measured ones or more."}, "notes": ["A carrier's mass is the harmonic mean over directions.", "The distance to the next band is the least at one k-point, among the states within 0.1 eV of the edge.", "Spin–orbit coupling on its heavy atoms can change the masses markedly.", "Coordinates of k are in the reciprocal axes of the conventional cell.", "The remaining notes are on the crystal's structure and ground state.", "Without spin–orbit coupling, the gap in r²SCAN+rVV10 of a halide of Tl or Pb is typically about 10% too narrow.", "With spin–orbit coupling a gap in r²SCAN+rVV10 is usually too narrow, so it needn't be nearer the real one than the gap without."], "structure": {"cell": {"a": 6.535, "c": 12.336}, "sites": [["Li", "2c", "1/3", "2/3", 0.25], ["Pb", "2b", 0, 0, 0], ["In", "2d", "2/3", "1/3", 0.25], ["Cl", "12i", 0.0016, 0.3643, 0.6337]], "relaxed_in": "r²SCAN+rVV10", "starting_structure": "a calculated one from the Alexandria database"}, "values": {"electron_mass_mₑ": 1.2, "electron_masses_by_direction_mₑ": {"in the ab plane": 1.3, "along c": 1.0}, "electron_density_of_states_mass_mₑ": 2.4, "effective_density_of_conduction_states_at_300_K_per_cm3": 9.3e+19, "conduction_bottom_at": "M", "distance_to_the_next_conduction_band_eV": 0.22, "hole_mass_mₑ": 1.2, "hole_masses_by_direction_mₑ": {"in the ab plane": 1.6, "along c": 0.74}, "hole_density_of_states_mass_mₑ": 2.0, "effective_density_of_valence_states_at_300_K_per_cm3": 7.1e+19, "valence_top_at": "near k = (0.33, 0.33, 0.33)", "distance_to_the_next_valence_band_eV": 0.36}, "ground_state": {"method": "r²SCAN+rVV10", "program": "dft", "energy_above_hull_meV_per_atom": 20, "magnetic_order": "none"}, "run_times": {"this_property": ["r²SCAN+rVV10 single point with band energies, 5 runs (18 atoms, 32 k-points): from 7 s (bands at 24 k-points) to 38 s (bands at 320 k-points) on 16 vCPUs (Intel Xeon), summing to 1.8 min.", "BoltzTraP2, band interpolation and Boltzmann transport (18 atoms, 4 bands, 400 irreducible k-points): 3 s on 4 vCPUs (Intel Xeon).", "Together these used 30 vCPU-minutes."]}}